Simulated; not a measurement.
{"formula": "HfOs2", "space_group": "P6_3/mmc", "property": "Bader charges", "method": {"name": "r²SCAN, with Bader's analysis of the density", "program": "our DFT code", "known_error": "In our tests on over 100 crystals, our DFT code's and VASP's mean charges of an element differed by 0.01 e in the median, and by about 0.3 e at most, in perchlorates, where our DFT code's match a calculation with all the electrons."}, "notes": ["A Bader charge is not an oxidation state: in a salt it's usually smaller, and in an alloy it also counts how the atoms share the space.", "Our own script averages the atoms' charges, and gives any maximum of the density on a bond between two like atoms of a non-metal or metalloid to those atoms.", "Electrons between the atoms, as in an electride, count as an atom's unless the density has a maximum there.", "The values leave out spin–orbit coupling."], "caution": "The crystal's structure or ground state is in some doubt; see the notes after the results.", "values": {"mean_charges_e": {"Hf": 1.73, "Os": -0.86}, "mean_basin_volumes_Å3": {"Hf": 13.0, "Os": 18.3}}, "structure": {"cell": {"a": 5.175, "c": 8.542}, "sites": [["Hf", "4f", "1/3", "2/3", 0.0673], ["Os", "2a", 0, 0, 0], ["Os", "6h", 0.8273, 0.6546, 0.25]], "relaxed_in": "r²SCAN", "starting_structure": "a calculated one from the Materials Project"}, "ground_state": {"method": "r²SCAN", "program": "our DFT code", "energy_above_hull_meV_per_atom": 87, "magnetic_order": "none"}, "notes_on_the_results": {"notes": ["The remaining notes are on the crystal's structure and ground state.", "Learned potentials relaxed some other structures of this formula and put them higher, and DFT didn't calculate them, so one may still be lower."]}, "run_times": {"this_property": ["Our DFT code, r²SCAN single point with Bader charges (12 atoms, 600 k-points): 51 s on 4 vCPUs (AMD EPYC)."]}}